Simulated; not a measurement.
{"formula": "CaLaCo2", "space_group": "Amm2", "property": "electric field gradients and quadrupole couplings", "method": {"name": "r²SCAN", "program": "dft", "known_error": "In our tests on 74 crystals, none a known magnet or with a U, 83 quadrupole couplings lay typically 10% from the measured ones, but small ones can be far off, and in four salts with nearly degenerate d orbitals Fe's Mössbauer splittings were mostly 1.6 to 3 times too large."}, "notes": ["The gradients are for atoms at rest. Vzz is the tensor's principal value of largest size. A coupling is the size of eQVzz/h, for the isotope's tabulated quadrupole moment Q (Stone, IAEA, INDC(NDS)-0833, 2021). A site's number counts its element's sites in the structure's order.", "The gradients are those of the magnetic state, whose order, uneven filling of the orbitals or slight distortion can give a site a gradient or an asymmetry that the structure's symmetry forbids. Where it makes a site's atoms differ, the largest is given. An NQR line leaves out the hyperfine field of that order, which would split it.", "The remaining notes are on the crystal's structure and ground state.", "r²SCAN puts the magnetic metals Cr, Fe and Co too low in energy beside many of their compounds, so one that has been made can seem unstable, most of all where that element is among its competing phases.", "r²SCAN can give a metal moments that are too large, or that the real one lacks, and can choose the wrong order."], "caution": "Some of these results are doubtful; see the notes after them.", "structure": {"cell": {"a": 4.003, "b": 4.364, "c": 10.744}, "sites": [["Ca", "2a", 0, 0, 0], ["La", "2b", 0.5, 0, 0.2813], ["Co", "2a", 0, 0, 0.6904], ["Co", "2b", 0.5, 0, 0.5954]], "relaxed_in": "r²SCAN", "starting_structure": "a calculated one from the Alexandria database"}, "values": {"sites": {"Ca": {"Vzz_1e21_V_per_m2": 0.97, "asymmetry": 0.72, "isotope": "43Ca", "quadrupole_coupling_size_MHz": 0.953, "highest_NQR_line_MHz": 0.193}, "La": {"Vzz_1e21_V_per_m2": -7.89, "asymmetry": 0.69, "isotope": "139La", "quadrupole_coupling_size_MHz": 39.3, "highest_NQR_line_MHz": 8.0}, "Co1": {"Vzz_1e21_V_per_m2": -3.58, "asymmetry": 0.74, "Vzz_axis": "along c", "isotope": "59Co", "quadrupole_coupling_size_MHz": 36.4, "highest_NQR_line_MHz": 7.34}, "Co2": {"Vzz_1e21_V_per_m2": 2.39, "asymmetry": 0.9, "Vzz_axis": "along c", "isotope": "59Co", "quadrupole_coupling_size_MHz": 24.3, "highest_NQR_line_MHz": 4.76}}}, "ground_state": {"method": "r²SCAN", "program": "dft", "energy_above_hull_meV_per_atom": 154, "magnetic_order": "antiferromagnetic"}, "notes_on_the_results": {"notes": ["By Löwdin's projections, Co1's d orbitals hold 7.85 electrons, and dxy + dx²−y² − (dxz + dyz)/2 − dz² is −0.13, with z along the axis of Vzz; Co2's d orbitals hold 7.83 electrons, and dxy + dx²−y² − (dxz + dyz)/2 − dz² is +0.03, with z along the axis of Vzz. These counts move charge from anions to cations, so they compare only between sites with like neighbours, and to about 0.03 electron. A positive imbalance makes Vzz more positive, but uneven p orbitals, which aren't counted, often outweigh it.", "At Ca and La, a coarser mesh of k-points may change the gradient by up to a quarter, or by 0.04 × 10²¹ V/m² where it is small.", "Where the asymmetry is near 1, Vzz's sign and axis say little.", "The remaining notes are on the crystal's structure and ground state.", "In its magnetic order, a distortion shifts atoms by up to 0.03 Å, which is averaged out in the structure that is given."]}, "run_times": {"this_property": ["r²SCAN single point with electric field gradients, 2 runs (8 atoms, spin-polarised): 96 s (968 k-points) and 7.8 min (2,100 k-points) on 16 vCPUs.", "r²SCAN single point (8 atoms, 486 k-points, spin-polarised): 91 s on 16 vCPUs (AMD EPYC).", "Together these used 2.9 vCPU-hours."]}}